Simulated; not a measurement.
{"formula": "LiAgZnF4", "space_group": "Imma", "property": "spin–orbit splittings at the band edges", "method": {"name": "r²SCAN with spin–orbit coupling", "program": "dft", "known_error": "In our tests on 11 semiconductors with no atom heavier than tellurium, r²SCAN's split-off energies were typically 5% under the measured ones (in Carrier and Wei, arXiv:cond-mat/0403409), while its gaps are usually too narrow, and its spin splittings have had only one test against measurement (Sakano et al., arXiv:1205.3005)."}, "notes": ["The bands, and so the gap, were made self-consistent with spin–orbit coupling, with no atom moved.", "The crystal has an inversion, which with time reversal keeps every level twofold, so no band's spins are split.", "Coordinates of k are in the reciprocal axes of the conventional cell.", "The remaining notes are on the crystal's structure and ground state.", "r²SCAN puts Cu's and Ag's filled d levels too high, so such a compound's gap is typically 1 to 2 eV too narrow, and can close."], "structure": {"cell": {"a": 5.768, "b": 6.457, "c": 9.506}, "sites": [["Li", "4c", 0.25, 0.25, 0.25], ["Ag", "4e", 0, 0.25, 0.674], ["Zn", "4a", 0, 0, 0], ["F", "8h", 0, 0.0499, 0.2087], ["F", "8i", 0.2246, 0.25, 0.0045]], "relaxed_in": "r²SCAN", "starting_structure": "a calculated one from the Alexandria database"}, "values": {"r²SCAN_gap_without_the_coupling_eV": 2.29, "r²SCAN_gap_with_the_coupling_eV": 2.22, "valence_top_at": "zone-boundary point k = (0.5, 0, 0.5)", "conduction_bottom_at": "Γ", "valence_spin_splitting_meV": 0, "valence_spin_splitting_coefficient_α_eV_Å": 0, "conduction_spin_splitting_meV": 0, "conduction_spin_splitting_coefficient_α_eV_Å": 0}, "ground_state": {"method": "r²SCAN", "program": "dft", "energy_above_hull_meV_per_atom": 63, "magnetic_order": "none"}, "notes_on_the_results": {"notes": ["Without the coupling, neither edge is a threefold level that lies clear of the other bands, so no split-off energy is given."]}, "run_times": {"this_property": ["r²SCAN+SOC single point with band energies (14 atoms, 48 k-points, with a search for the band edges over many further k-points): 13 s on 16 vCPUs (Intel Xeon)."]}}